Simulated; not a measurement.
{"formula": "NaSnSbBr6", "space_group": "P4_2nm", "property": "electric field gradients and quadrupole couplings", "method": {"name": "r²SCAN+rVV10", "program": "dft", "known_error": "In our tests on 74 crystals, 83 quadrupole couplings of various elements lay typically 10% from the measured ones, and within 25% four times in five, though small ones can be far off."}, "notes": ["The gradients are for atoms at rest. Vzz is the tensor's principal value of largest size. A coupling is the size of eQVzz/h, for the isotope's tabulated quadrupole moment Q (Stone, IAEA, INDC(NDS)-0833, 2021). A site's number counts its element's sites in the structure's order.", "Spin–orbit coupling is left out, which can move the gradients at and beside Sn and Sb. In our tests it moved some heavy elements' by next to nothing, and Bi's in Bi₂Se₃ by over half.", "The remaining notes are on the crystal's structure and ground state.", "The gap of a halide in r²SCAN+rVV10 is typically 25 to 35% too narrow, by our tests.", "With spin–orbit coupling a gap in r²SCAN+rVV10 is usually too narrow, so it needn't be nearer the real one than the gap without."], "values": {"sites": {"Na": {"Vzz_1e21_V_per_m2": 0.099, "asymmetry": 0.63, "isotope": "23Na", "quadrupole_coupling_size_MHz": 0.248, "highest_NQR_line_MHz": 0.132}, "Sn": {"Vzz_1e21_V_per_m2": -1.98, "asymmetry": 0.15}, "Sb": {"Vzz_1e21_V_per_m2": 1.44, "asymmetry": 0.69, "isotope": "121Sb", "quadrupole_coupling_size_MHz": 18.9, "highest_NQR_line_MHz": 5.25}, "Br1": {"Vzz_1e21_V_per_m2": -22.0, "asymmetry": 0.71, "Vzz_axis": "at right angles to c", "isotope": "79Br", "quadrupole_coupling_size_MHz": 164, "highest_NQR_line_MHz": 88.5}, "Br2": {"Vzz_1e21_V_per_m2": 28.2, "asymmetry": 0.57, "Vzz_axis": "towards a neighbouring Sb", "isotope": "79Br", "quadrupole_coupling_size_MHz": 211, "highest_NQR_line_MHz": 111}, "Br3": {"Vzz_1e21_V_per_m2": 29.0, "asymmetry": 0.54, "Vzz_axis": "towards a neighbouring Sb", "isotope": "79Br", "quadrupole_coupling_size_MHz": 216, "highest_NQR_line_MHz": 113}}}, "structure": {"cell": {"a": 6.849, "c": 12.848}, "sites": [["Na", "2a", 0, 0, 0], ["Sn", "2a", 0, 0, 0.3318], ["Sb", "2a", 0, 0, 0.6661], ["Br", "4c", 0.1986, 0.1986, 0.5052], ["Br", "4c", 0.1952, 0.1952, 0.827], ["Br", "4c", 0.2101, 0.2101, 0.1646]], "relaxed_in": "r²SCAN+rVV10", "starting_structure": "a calculated one from the Alexandria database"}, "ground_state": {"method": "r²SCAN+rVV10", "program": "dft", "energy_above_hull_meV_per_atom": 48, "magnetic_order": "none"}, "notes_on_the_results": {"notes": ["By Löwdin's projections, Br1's p orbital along the axis of Vzz holds 1.95 electrons, and the two across it 1.73 each on average; Br2's p orbital along the axis of Vzz holds 1.61 electrons, and the two across it 1.90 each on average; Br3's p orbital along the axis of Vzz holds 1.62 electrons, and the two across it 1.91 each on average. These counts move charge from anions to cations, so they compare only between sites with like neighbours, and to about 0.03 electron. In our tests such counts followed large changes of a gradient, but not always those of about 10%."]}, "run_times": {"this_property": ["r²SCAN+rVV10 single point with electric field gradients (18 atoms, 64 k-points): 43 s on 4 vCPUs (Intel Xeon).", "r²SCAN+rVV10 single point (18 atoms, 64 k-points): 70 s on 4 vCPUs (Intel Xeon).", "Together these used 7.5 vCPU-minutes."]}}